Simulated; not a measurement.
{"property": "capture of carriers at a defect's level", "host": "4H-SiC", "formula": "SiC", "space_group": "P6_3mc", "defect": "S on a site of C next to Ti on a site of Si", "symbol": "S_C–Ti_Si", "level": "(+2/+1)", "lies_on": "the quasi-cubic site of C and the quasi-cubic site of Si", "series": ["Capture at the levels of S_C–Ti_Si in 4H-SiC", "Capture at the (+2/+1) level of S_C in 4H-SiC, alone and with a neighbouring defect", "Capture at the (+2/+1) level of Ti_Si in 4H-SiC, alone and with a neighbouring defect"], "method": "Every value is calculated by DFT, and not measured, in our plane-wave PAW DFT code. Each is under its method's name: the screened hybrid HSE06; DD-r²SCAN, which is r²SCAN with a share of 1/ε∞ = 0.151 of unscreened exact exchange; the middle-range hybrid HISS; or plain r²SCAN, whose gap is too narrow. The cell has 160 sites, on r²SCAN's lattice, with a shifted 2×2×2 k-mesh and smooth cutoffs centred on 390 eV (HSE06, DD-r²SCAN, HISS and r²SCAN). Each charge's start came from a search of many sites, shapes and spins in r²SCAN and HSE06, on an earlier build. HSE06 relaxed those starts. To find two states that a downhill path joins, one charge's structure is then given the other charge and relaxed. Each method relaxed both states at those spins, and followed each along the line through the minima, with closed shells kept unpolarised. Lower electronic states were searched for at both minima's structures, and not at the other points. The points take a looser SCF tolerance than the default, which moved a test's energy by under 0.2 meV. Where the carrier leaves its orbital on the defect, the difference of the two curves is extended as a straight line. Levels have Kumagai and Oba's correction (Phys. Rev. B 89, 195205), and count from that method's own band edges. The ions beyond the cell are added, as a second vibration that a point charge displaces, to the relaxation energies, Huang–Rhys factors, light, barriers and cross-sections. Cross-sections follow Alkauskas, Yan and Van de Walle (Phys. Rev. B 90, 075202), on each method's anharmonic curves. All take HSE06's electron–phonon coupling with the bands within 26 meV of the edge, uncorrected for the cell's charge, and a point charge's Sommerfeld factor at HSE06's harmonic mean mass. That analysis is by our own code. There is no spin–orbit coupling, dispersion term, vibrational entropy or narrowing of the gap by vibrations.", "lab_check": {"result": "This kind missed most of the marks that were set before it was compared with measurements. Only its levels passed. The figures are HSE06's, mostly for Si, Ge and GaN, and no gate oxide or silicon nitride was checked.", "levels": "Passed in HSE06 and DD-r²SCAN, and missed in the other two. 55 of 57 were found, and missed by 0.13 eV on average (10% of the gap), and by up to 0.67. DD-r²SCAN's missed by 0.13, HISS's by 0.18 and r²SCAN's by 0.28. Differences within a host missed by 0.14 eV, which is 90% of their mean size, though those over 0.2 eV had the right sign in 93% of pairs. The only three in oxides (Ga₂O₃ and ZnO) were all about 0.4 eV too shallow (34 to 71% of their depth). HSE06's gaps of GaN and AlN are 8% too narrow, and the other hybrids' 5 to 16% too wide. Oxides' gaps may be further off.", "relaxation_energies": "Missed. 20 were too large by 0.17 eV on average (53% of the measured mean), as an offset and not a factor, and the other hybrids' were larger still. In GaN about 0.07 eV of that comes from how the measured ones are defined. Changes within a host were good to 28%, and those over 0.1 eV had the right sign in 96% of pairs. Ten phonon energies were 37% too low, largely as they leave out the ions beyond the cell.", "light": "Missed. All 16 energies were too low, by 0.45 eV on average (17%; DD-r²SCAN's missed by 12% and HISS's by 11%) and by up to 1.3 in ZnO, though changes over 0.2 eV within a host all had the right sign. Ten widths in GaN were within 11% on average, but their order was unreliable.", "cross_sections": "Missed badly. 30 of 44 got a value. The 16 that release under three times their relaxation energy were off by a median factor of 10, and by up to 10⁵. The other 14 were off by a median factor of about 6,000, and by up to 10¹⁰ or more, nearly all too low, as were all 7 at attractive centres.", "barriers": "Missed. The cross-sections' own had a value for only 11, which missed by 0.02 eV on average, or as much as their size. Of the 16 classical barriers on the curves, 8 were under 0.1 eV, and the rest were 0.12 to 2.3 eV. So a high barrier or a small cross-section here doesn't show that the real capture is slow."}, "known_error": "A random sample, of 69 levels of 25 defects, was repeated in HSE06 in a cell about twice as large, at one k-point. In gaps over 2 eV the levels moved by 0.3% of the gap on average, the relaxation energies by 1.5% of their mean and the barriers by 5% of theirs. In narrower gaps those were 1.3%, 7% and 27%, the last mostly in a few cases. Cross-sections typically moved under twofold, but at worst by over 10⁵ (in Ge). By the later, fuller set of those repeats, about one in nine distances between the minima, and one in seven Huang–Rhys factors, moved by 10% or more. Searching 26 crossings in all coordinates changed their barriers by about 20% of their mean, and lowered 5 by over 0.1 eV. In a small cell, VASP's HSE06 repeated 172 sums of the two relaxation energies to 0.3% of their mean in the wider gaps, and to 0.5% in the narrower. In one more it ended in another electronic state, and was 55% higher. A barrier that rests on an extended curve is rough. Searching 61 defects again, with three times the random moves, found a lower state at 7 of their 183 stable charges (4%).", "definitions": "Q is the mass-weighted distance along the straight line from the higher charge's minimum (x = 0) to the lower's (x = 1). A charge's relaxation energy is its energy at the other's structure above its own minimum. Its phonon energy is from the cell's curvature along Q about that minimum, and its Huang–Rhys factor counts the phonons in its relaxation. A barrier on the curves is the least classical energy at which the two states meet, with the carrier at its band's edge. Tunnelling or a crossing off the line can make a real activation energy far lower, and a repulsive centre's field adds to it. Marcus's is (released − λ)²/4λ, for the mean relaxation energy λ, where the two are within twofold. A capture is inverted if it releases more than the final charge's relaxation energy. Light's energies are vertical ones, between the level and that band's edge. They're given where they lie in the gap and both charges keep the carrier on the defect, and don't show that it glows. A width is at half height, for a Gaussian. It takes one vibration along the line for all those in the cell, and so is narrower than they would give wherever soft and stiff ones both take part. A cross-section is for direct capture by many phonons alone, into one final structure, and is the coefficient over √(3kT/m), with the density-of-states mass. It leaves out capture through excited or hydrogen-like states, other vibrations, Auger capture and light, so a real one can be far larger. The carrier is taken to be in its band, though many oxides trap holes by themselves. A host's atom between the sites, with an empty site beside it, has sometimes just swung aside by about 1 Å, with its bonds whole. A small v is a vacancy.", "notes_with_values_in_HSE06_unless_they_name_another_method": ["Some of these results are doubtful; see the notes after them."], "band_gap_eV": {"HSE06": 3.14, "DD-r²SCAN": 3.5, "HISS": 3.68, "r²SCAN": 2.61}, "level_above_valence_band_eV": {"HSE06": 1.87, "DD-r²SCAN": 1.99, "HISS": 1.95, "r²SCAN": 1.59}, "distance_between_the_minima_u½Å": {"HSE06": 1.15, "DD-r²SCAN": 1.13, "HISS": 1.21, "r²SCAN": 1.05}, "longest_move_of_an_atom_Å": {"HSE06": 0.14, "DD-r²SCAN": 0.14, "HISS": 0.14, "r²SCAN": 0.13}, "part_of_each_relaxation_energy_from_ions_beyond_the_cell_eV": 0.09, "states": [{"charge": 2, "net_spin_μB": 0, "structure_in_HSE06": "One S lies on a 4-fold site of C, with 3 Si at 2.19 Å and 1 Ti at 2.47 Å. One Ti lies 0.76 Å from a 4-fold site of Si, with 4 C at 1.96 to 2.24 Å, 1 S at 2.47 Å and 3 Si at 2.62 Å. Those two atoms are 2.47 Å apart.", "relaxation_energy_eV": {"HSE06": 0.45, "DD-r²SCAN": 0.45, "HISS": 0.51, "r²SCAN": 0.4}, "phonon_energy_meV": {"HSE06": 49, "DD-r²SCAN": 50, "HISS": 50, "r²SCAN": 49}, "Huang_Rhys_factor": {"HSE06": 8.1, "DD-r²SCAN": 8.1, "HISS": 9.2, "r²SCAN": 7.0}}, {"charge": 1, "net_spin_μB": 1, "structure_in_HSE06": "One S lies on a 4-fold site of C, with 3 Si at 2.17 to 2.19 Å and 1 Ti at 2.39 Å. One Ti lies 0.64 Å from a 4-fold site of Si, with 4 C at 1.97 to 2.40 Å, 1 S at 2.39 Å and 1 Si at 2.64 Å. Those two atoms are 2.39 Å apart.", "relaxation_energy_eV": {"HSE06": 0.45, "DD-r²SCAN": 0.45, "HISS": 0.52, "r²SCAN": 0.38}, "phonon_energy_meV": {"HSE06": 48, "DD-r²SCAN": 49, "HISS": 50, "r²SCAN": 48}, "Huang_Rhys_factor": {"HSE06": 8.3, "DD-r²SCAN": 8.2, "HISS": 9.5, "r²SCAN": 6.8}}], "electron_capture": {"reaction": "S_C–Ti_Si(+2) + e⁻ → S_C–Ti_Si(+1)", "centre": "attractive", "energy_released_eV": {"HSE06": 1.27, "DD-r²SCAN": 1.51, "HISS": 1.73, "r²SCAN": 1.01}, "barrier_rests_on_an_extended_curve_in": "HSE06, DD-r²SCAN, HISS and r²SCAN", "Marcus's_barrier_eV": {"HSE06": 0.37, "DD-r²SCAN": 0.61, "HISS": 0.71, "r²SCAN": 0.25}, "emitted_light_eV": {"HSE06": 0.82, "DD-r²SCAN": 1.05, "HISS": 1.21, "r²SCAN": 0.63}, "its_width_at_0_K_eV": {"HSE06": 0.39, "HISS": 0.42}, "absorbed_light_that_frees_the_carrier_eV": {"HSE06": 1.72, "DD-r²SCAN": 1.96, "HISS": 2.24, "r²SCAN": 1.41}, "doubts_on_the_cross_section": "An attractive centre often captures much faster through its hydrogen-like states.", "direct_multiphonon_cross_section_at_300_K_cm²": {"HSE06": 1.9e-16, "DD-r²SCAN": 6.9e-18, "HISS": 1.4e-18, "r²SCAN": 1.2e-15}, "its_range_among_the_hybrids_in_decades": 2.1, "in_HSE06": {"coupling_eV_per_u½Å": 0.047, "coupling_taken_at": "S_C–Ti_Si(+1)", "Sommerfeld_factor_at_300_K": 19.0, "coefficient_at_300_K_cm³_per_s": 3.7e-09, "cross_section_cm²": {"150 K": 2e-16, "450 K": 2.8e-16}, "its_activation_energy_near_300_K_eV": 0.02}}, "hole_capture": {"reaction": "S_C–Ti_Si(+1) + h⁺ → S_C–Ti_Si(+2)", "centre": "repulsive", "energy_released_eV": {"HSE06": 1.87, "DD-r²SCAN": 1.99, "HISS": 1.95, "r²SCAN": 1.59}, "Marcus's_barrier_eV": {"HSE06": 1.11, "DD-r²SCAN": 1.31, "HISS": 0.99, "r²SCAN": 0.93}, "emitted_light_eV": {"HSE06": 1.42, "DD-r²SCAN": 1.54, "HISS": 1.44, "r²SCAN": 1.2}, "its_width_at_0_K_eV": {"HSE06": 0.39, "DD-r²SCAN": 0.39, "HISS": 0.41, "r²SCAN": 0.37}, "absorbed_light_that_frees_the_carrier_eV": {"HSE06": 2.32, "DD-r²SCAN": 2.45, "HISS": 2.48, "r²SCAN": 1.98}, "doubts_on_the_cross_section": "In HSE06 the capture releases over three times its relaxation energy, where one vibration gives far too little, and other routes usually take over.", "direct_multiphonon_cross_section_at_300_K_cm²": {"HSE06": "under 1e-24", "DD-r²SCAN": "under 1e-24", "HISS": "under 1e-24", "r²SCAN": 5.8e-24}, "in_HSE06": {"coupling_eV_per_u½Å": 0.015, "coupling_taken_at": "S_C–Ti_Si(+2)", "Sommerfeld_factor_at_300_K": 0.0028}}, "agreement_between_methods": {"the_level_lies": {"in the gap's upper half": "HSE06, DD-r²SCAN, HISS and r²SCAN"}, "the_lower_barrier_on_the_curves_is": {"the electron's": "HSE06, DD-r²SCAN, HISS and r²SCAN"}, "the_electron's_capture_is": {"inverted": "HSE06, DD-r²SCAN, HISS and r²SCAN"}, "the_hole's_capture_is": {"inverted": "HSE06, DD-r²SCAN, HISS and r²SCAN"}, "range_of_λ_among_the_hybrids_as_percent_of_its_mean": 14}, "atoms_in_HSE06": {"orbital_that_takes_the_carrier": "By Löwdin's projections at x = 0.5 and one k-point, which can make like atoms differ, it has 72% on Ti1 (mostly d), and 2% on the half of the atoms that is furthest from the defect.", "bonds_and_near_distances_that_change_most_Å_from_+2_to_+1": ["C4–Ti1 2.243 → 2.401", "Si4–Ti1 2.617 → 2.701", "S1–Ti1 2.468 → 2.385", "C2–Ti1 1.961 → 2.042", "Si5–Ti1 2.618 → 2.690", "C1–Ti1 1.961 → 2.029"], "columns": "atom | place at x = 0, in Å from the defect's middle | move to x = 1, in Å | moments at x = 0 and 1, in μB | Bader charges likewise", "nearest_atoms": ["S1 | 0.00 0.00 1.23 | 0.01 0.01 0.04 | 0.00 0.04 | -1.52 -1.56", "Ti1 | 0.00 0.00 -1.23 | 0.04 0.04 0.12 | 0.00 0.69 | 1.83 1.66", "C1 | -1.70 0.97 -1.14 | -0.05 0.01 -0.03 | 0.00 0.02 | -2.58 -2.72", "C2 | 0.00 -1.96 -1.14 | -0.01 -0.04 -0.03 | 0.00 0.03 | -2.58 -2.72", "C3 | 1.70 0.98 -1.14 | 0.06 0.03 -0.02 | 0.00 0.00 | -2.58 -2.68", "Si1 | 0.00 2.01 2.10 | 0.00 0.00 0.01 | 0.00 0.01 | 2.84 2.84", "Si2 | 1.74 -1.00 2.11 | 0.00 0.00 0.00 | 0.00 0.01 | 2.84 2.84", "Si3 | -1.74 -1.00 2.10 | 0.00 0.00 0.00 | 0.00 0.00 | 2.84 2.84", "C4 | 0.00 0.00 -3.48 | -0.01 -0.01 -0.03 | 0.00 0.02 | -2.73 -2.79", "Si4 | 0.00 -1.91 -3.03 | 0.00 0.02 0.02 | 0.00 0.03 | 2.83 2.86", "Si5 | -1.65 0.95 -3.03 | 0.02 -0.02 0.02 | 0.00 0.02 | 2.83 2.85"]}, "curves_in_HSE06": {"columns": "x | Q in u½Å | the cell's energy in eV above its own minimum, of S_C–Ti_Si(+2) | of S_C–Ti_Si(+1). Brackets mark a point that the curve leaves out, as one charge's electrons are changing their state there or before it, and a dash one that wasn't obtained.", "points": ["-2.49 | -2.86 | 2.616 | –", "-1.86 | -2.13 | 1.412 | –", "-1.24 | -1.42 | 0.610 | –", "-0.61 | -0.70 | 0.146 | (0.830)", "0.00 | 0.00 | 0.000 | 0.363", "0.25 | 0.29 | 0.023 | 0.205", "0.50 | 0.57 | 0.093 | 0.091", "0.75 | 0.86 | 0.206 | 0.023", "1.00 | 1.15 | 0.363 | 0.000", "1.62 | 1.86 | 0.928 | 0.140", "2.28 | 2.62 | 1.799 | 0.599", "2.97 | 3.40 | 2.959 | 1.398", "3.69 | 4.23 | 4.463 | 2.596"]}, "host_crystal": {"primitive_cell_Å": ["3.0779 0.0000 0.0000", "-1.5390 2.6655 0.0000", "0.0000 0.0000 10.0772"], "supercell_matrix": [[0, 4, 0], [2, -1, -1], [-5, -2, 0]], "nearest_image_Å": 12.3, "means_over_directions_in_r²SCAN": {"optical_permittivity": 6.64, "static_permittivity": 10.0, "mean_longitudinal_optical_phonon_meV": 121}, "masses_of_one_band_and_valley_in_HSE06": {"electron": {"density_of_states": 0.35, "harmonic_mean": 0.34}, "hole": {"density_of_states": 1.6, "harmonic_mean": 0.68}}}, "notes_on_the_results": {"notes_with_values_in_HSE06_unless_they_name_another_method": ["In DD-r²SCAN and r²SCAN the carrier changes its orbital on the defect between the minima. The curves keep to one orbital, so barriers beyond that change are less sure."]}, "run_times": ["HSE06 relaxation and search for lower electronic states in our DFT code, 3 runs (160 atoms): 23 to 60 s each on one H100.", "HSE06 in our DFT code: both charges' relaxations, the points of both curves, and the searches for lower electronic states (160 atoms): 180 s on one H100.", "HSE06 relaxation of the perfect supercell, and band edges in the primitive cell, in our DFT code (160 atoms): 12 s on one H200.", "HSE06 electron–phonon couplings with the band edges in our DFT code (160 atoms): 119 s on one H100.", "DD-r²SCAN in our DFT code: both charges' relaxations, the points of both curves, and the searches for lower electronic states (160 atoms): 246 s on one H100.", "DD-r²SCAN relaxation of the perfect supercell, and band edges in the primitive cell, in our DFT code (160 atoms): 15 s on one H100.", "HISS in our DFT code: both charges' relaxations, the points of both curves, and the searches for lower electronic states (160 atoms): 252 s on one H100.", "HISS relaxation of the perfect supercell, and band edges in the primitive cell, in our DFT code (160 atoms): 33 s on one H200.", "r²SCAN in our DFT code: both charges' relaxations, the points of both curves, and the searches for lower electronic states (160 atoms): 1,098 s on 32 vCPUs (AMD EPYC 9755).", "r²SCAN relaxation of the perfect supercell, and band edges in the primitive cell, in our DFT code (160 atoms): 17 s on 32 vCPUs (AMD EPYC)."]}